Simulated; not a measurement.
{"material": "amorphous Sc₀.₉Mg₀.₁O₁.₄₅ on monolayer MoTe₂", "family": "amorphous insulators on monolayer channels", "design": {"channel": "MoTe2", "host": "Sc", "guest": "Mg", "share": 0.1, "nitrogen": 0}, "what": "one periodic stack of amorphous Sc₀.₉Mg₀.₁O₁.₄₅ and monolayer MoTe₂, with two interfaces", "formula": "Mg6Mo12Sc54H8O91Te24", "method": "A stack is periodic, with one perfect trigonal prismatic sheet of 12 formula units between the two faces of a film of the insulator. The film was melted and quenched alone by the learned potential PET-MAD, with every mass set to 25 u, and four hydrogens on each face, which extra anions balance (two H₂O in an oxide). Restraints kept it within 21 Å, the anions apart, and each hydrogen on an anion near its face. That potential, with D3's dispersion, laid the sheet on the film and set the stack's height. Then r²SCAN+rVV10 relaxed its atoms for up to about eight steps at Γ, and r²SCAN at one other k-point lined up the sheet and the film's middle by the potentials at their atoms. The insulator's edges are medians over 6 cells of the glass alone, which PET-MAD quenched and r²SCAN relaxed. They are from PBE0 with 1/ε∞ of exact exchange, in one snapshot of PET-MAD's zero-point and 300 K vibrations. The sheet is cut from the 2H crystal, as r²SCAN+rVV10 relaxes that. Its edges are the free sheet's in HSE06, each moved as spin–orbit coupling moves r²SCAN's. The code is our DFT code, but for the crystal, the spin–orbit shifts and the glass's ε∞, which are VASP's.", "check_against_measurements": {"summary": "This method failed its check, against 20 barriers for holes by photoemission on MoS₂ and WS₂ of one or more layers. A change of insulator was 1.31 eV off (root mean square), where 0.5 was allowed and predicting no change gives 1.28. The values were 1.0 eV off, and the worst, one each of TiO₂ and ZnO, 2.5 eV. Three changes of channel on silica were 0.95 eV off, against 0.57. Six conduction edges by internal photoemission were from 0.4 eV too low to 1.4 eV too high. These figures are from before hydrogen was tethered to the anions in the melt. The channel's gap, which the barrier for electrons subtracts, is unchecked, as are the density, the permittivity and the bonds.", "properties": {}}, "caveats": ["The barriers rest on the dipoles of the film's faces, which the potential and the assumed amount of hydrogen set, and the standard errors leave that out. The potential feels no long-range field, and nothing keeps a film unpolarised. So a stack's barriers are for the film's middle, between faces whose own can differ by 2 eV. An insulator that is grown on a sheet may meet it quite differently, and its screening of the sheet's gap isn't included.", "A stack has a gap if r²SCAN gives it over 0.3 eV at its one k-point. The others are averaged in, and the mean is unsound if they are the majority.", "By our own rule, a cell is partly crystallised if its cations' strongest Bragg peak is over half a perfect crystal's. Glassy ones have 0.15 to 0.4 of it, and some lie between.", "The hybrid's gaps of these glasses can miss those of real films by about 2 eV either way. Silica's is 9.9 eV against a measured 8.9 (Afanas'ev and Stesmans, 2000).", "The quick quench leaves defects in some films, such as molecules of water, or silicon with under four anions."], "this_stack": {"electron_barrier_ev": 3.05, "hole_barrier_ev": 1.54, "r2scan_gap_at_one_k_point_ev": 1.52}, "mean_of_all_stacks": {"electron_barrier_ev": 2.63, "hole_barrier_ev": 1.961, "percent_with_a_gap": 100.0}, "partly_crystallised": false, "strongest_bragg_peak_of_the_cations": 0.246, "closest_pair_across_without_hydrogen": {"atoms": "Te–O", "angstrom": 3.2}, "hydrogens_on_no_anion": 0, "oxygens_with_two_or_more_hydrogens": 0, "quench_ps": 14.4, "structure_from_learned_potential": {"lattice_angstrom": [[12.271, 0.0, 0.0], [-6.135, 10.627, 0.0], [0.0, 0.0, 24.077]], "sites_fractional": [["Mo", 0.1242, 0.6773, 0.0627], ["Te", 0.7921, 0.3451, 0.9868], ["Te", 0.7903, 0.3454, 0.1366], ["Mo", 0.2927, 0.0119, 0.0607], ["Te", 0.9578, 0.6759, 0.9871], ["Te", 0.9567, 0.6794, 0.1359], ["Mo", 0.1234, 0.1762, 0.0591], ["Te", 0.7931, 0.8467, 0.9841], ["Te", 0.7926, 0.847, 0.1311], ["Mo", 0.2927, 0.512, 0.0614], ["Te", 0.958, 0.1805, 0.9857], ["Te", 0.9592, 0.1776, 0.1353], ["Mo", 0.4589, 0.844, 0.0614], ["Te", 0.1242, 0.5094, 0.9886], ["Te", 0.1258, 0.5109, 0.1374], ["Mo", 0.4571, 0.3439, 0.0594], ["Te", 0.1269, 0.0107, 0.9845], ["Te", 0.1251, 0.0114, 0.1342], ["Mo", 0.624, 0.6789, 0.0582], ["Te", 0.2911, 0.3453, 0.9856], ["Te", 0.2884, 0.3413, 0.1336], ["Mo", 0.7918, 0.0143, 0.0594], ["Te", 0.4563, 0.6777, 0.9849], ["Te", 0.4604, 0.6773, 0.1356], ["Mo", 0.6248, 0.1793, 0.0611], ["Te", 0.2913, 0.8423, 0.9875], ["Te", 0.2923, 0.8455, 0.136], ["Mo", 0.7914, 0.5113, 0.0614], ["Te", 0.4584, 0.1774, 0.9852], ["Te", 0.458, 0.1796, 0.1351], ["Mo", 0.9598, 0.8452, 0.0593], ["Te", 0.6259, 0.5108, 0.9855], ["Te", 0.6229, 0.5127, 0.133], ["Mo", 0.9574, 0.3446, 0.0624], ["Te", 0.6232, 0.0115, 0.986], ["Te", 0.6253, 0.0124, 0.1356], ["Sc", 0.9632, 0.2094, 0.3162], ["Sc", 0.8613, 0.7702, 0.6886], ["O", 0.4028, 0.7077, 0.7065], ["O", 0.2203, 0.6511, 0.3185], ["O", 0.5345, 0.8641, 0.3095], ["O", 0.1299, 0.3575, 0.5334], ["Sc", 0.3297, 0.0988, 0.8131], ["Sc", 0.3426, 0.951, 0.4147], ["Sc", 0.3765, 0.2494, 0.4607], ["O", 0.6468, 0.1959, 0.7433], ["Mg", 0.1404, 0.9842, 0.4795], ["O", 0.4468, 0.6413, 0.6056], ["O", 0.1423, 0.3429, 0.2941], ["Sc", 0.6355, 0.0727, 0.3014], ["O", 0.2127, 0.1593, 0.7819], ["O", 0.4936, 0.7236, 0.4333], ["Sc", 0.6871, 0.2874, 0.5254], ["Sc", 0.4205, 0.0172, 0.5446], ["Sc", 0.8092, 0.1863, 0.7605], ["Sc", 0.677, 0.7666, 0.444], ["Sc", 0.6867, 0.3595, 0.7968], ["O", 0.4121, 0.4309, 0.4976], ["Sc", 0.4997, 0.2256, 0.7146], ["O", 0.25, 0.5154, 0.4343], ["O", 0.8395, 0.9414, 0.7187], ["Sc", 0.6127, 0.5447, 0.2837], ["O", 0.6116, 0.2145, 0.2807], ["O", 0.083, 0.7169, 0.765], ["Sc", 0.0633, 0.6377, 0.6878], ["O", 0.4194, 0.5613, 0.338], ["Sc", 0.8447, 0.0142, 0.6442], ["O", 0.9864, 0.6931, 0.5395], ["Sc", 0.6601, 0.455, 0.3956], ["O", 0.6225, 0.1099, 0.5696], ["O", 0.9695, 0.4621, 0.4663], ["O", 0.7741, 0.3886, 0.3675], ["O", 0.7382, 0.1971, 0.4701], ["Sc", 0.7172, 0.0254, 0.537], ["O", 0.218, 0.5746, 0.8079], ["O", 0.599, 0.2845, 0.6384], ["Mg", 0.3804, 0.5487, 0.6778], ["Sc", 0.0692, 0.1337, 0.5568], ["O", 0.7184, 0.4523, 0.4811], ["O", 0.2951, 0.33, 0.4017], ["O", 0.3463, 0.0536, 0.6145], ["O", 0.6008, 0.7256, 0.8017], ["Sc", 0.7692, 0.887, 0.7931], ["O", 0.8847, 0.0962, 0.5654], ["Sc", 0.3125, 0.4198, 0.571], ["O", 0.3012, 0.1817, 0.3107], ["O", 0.9562, 0.9645, 0.8144], ["O", 0.2598, 0.2352, 0.5661], ["O", 0.0711, 0.5786, 0.6059], ["Sc", 0.3778, 0.7578, 0.4862], ["Sc", 0.0083, 0.8314, 0.7935], ["Sc", 0.6356, 0.7222, 0.607], ["O", 0.7977, 0.8568, 0.3793], ["O", 0.3723, 0.2562, 0.6832], ["O", 0.7002, 0.0156, 0.7915], ["Mg", 0.8942, 0.5556, 0.5956], ["Sc", 0.6294, 0.588, 0.7679], ["O", 0.3752, 0.832, 0.5695], ["O", 0.6811, 0.5045, 0.836], ["Sc", 0.1127, 0.7399, 0.3253], ["O", 0.1861, 0.9132, 0.8422], ["O", 0.7273, 0.5004, 0.2445], ["O", 0.827, 0.1738, 0.6751], ["O", 0.0305, 0.4388, 0.3664], ["O", 0.5028, 0.4432, 0.5973], ["Sc", 0.145, 0.3195, 0.4464], ["Mg", 0.3486, 0.3218, 0.7545], ["O", 0.6605, 0.6432, 0.682], ["O", 0.4331, 0.4456, 0.2436], ["O", 0.0133, 0.2538, 0.7587], ["O", 0.6492, 0.899, 0.6067], ["Mg", 0.849, 0.913, 0.3015], ["O", 0.4715, 0.2701, 0.7934], ["O", 0.488, 0.9557, 0.4747], ["O", 0.023, 0.6789, 0.4017], ["O", 0.3634, 0.0353, 0.7422], ["O", 0.4784, 0.2105, 0.5255], ["Sc", 0.6514, 0.4817, 0.6482], ["O", 0.1871, 0.8045, 0.6502], ["Sc", 0.3915, 0.7075, 0.3518], ["O", 0.6714, 0.7205, 0.5268], ["Sc", 0.4726, 0.2072, 0.337], ["O", 0.6502, 0.433, 0.7311], ["O", 0.2525, 0.9133, 0.503], ["O", 0.9034, 0.3197, 0.2717], ["Sc", 0.4098, 0.2412, 0.6014], ["Sc", 0.1752, 0.756, 0.5648], ["O", 0.601, 0.5722, 0.4335], ["Sc", 0.64, 0.0463, 0.4231], ["O", 0.0434, 0.4645, 0.7091], ["Sc", 0.6096, 0.5257, 0.5176], ["O", 0.765, 0.1383, 0.3596], ["O", 0.9799, 0.2221, 0.4058], ["Sc", 0.6584, 0.1514, 0.6508], ["Sc", 0.2138, 0.7392, 0.8193], ["Sc", 0.9384, 0.0359, 0.4169], ["O", 0.0572, 0.9194, 0.7185], ["O", 0.0342, 0.1357, 0.6586], ["O", 0.4275, 0.5054, 0.7525], ["O", 0.5315, 0.984, 0.683], ["O", 0.035, 0.9391, 0.4133], ["Mg", 0.8724, 0.6627, 0.2705], ["O", 0.4035, 0.8263, 0.807], ["Sc", 0.4142, 0.6692, 0.7842], ["O", 0.5338, 0.3941, 0.3299], ["O", 0.7473, 0.5829, 0.5805], ["Sc", 0.3114, 0.3581, 0.3141], ["O", 0.8237, 0.7323, 0.7717], ["O", 1.0, 0.066, 0.3326], ["Sc", 0.0459, 0.4315, 0.7864], ["O", 0.1886, 0.6386, 0.5077], ["O", 0.7445, 0.7473, 0.2607], ["Sc", 0.9074, 0.5928, 0.4706], ["O", 0.7395, 0.9636, 0.4615], ["O", 0.2811, 0.0802, 0.4226], ["O", 0.2442, 0.9182, 0.3419], ["Sc", 0.52, 0.991, 0.7701], ["Sc", 0.2343, 0.969, 0.6789], ["O", 0.5096, 0.0496, 0.3673], ["Sc", 0.7835, 0.3874, 0.2839], ["O", 0.3031, 0.7663, 0.4129], ["O", 0.5169, 0.2771, 0.4155], ["O", 0.9815, 0.5834, 0.2788], ["Sc", 0.0411, 0.0794, 0.7471], ["Sc", 0.9033, 0.7667, 0.3843], ["Sc", 0.1579, 0.0225, 0.3471], ["Sc", 0.0425, 0.4611, 0.5425], ["Sc", 0.8692, 0.3186, 0.4072], ["O", 0.0316, 0.955, 0.5446], ["O", 0.763, 0.6121, 0.3437], ["O", 0.1065, 0.6835, 0.8858], ["O", 0.8978, 0.6275, 0.6695], ["Sc", 0.8818, 0.7839, 0.5451], ["O", 0.7945, 0.0341, 0.2683], ["Sc", 0.4167, 0.5202, 0.4218], ["O", 0.095, 0.1421, 0.4732], ["O", 0.8551, 0.3523, 0.8033], ["O", 0.227, 0.4077, 0.6477], ["O", 0.8431, 0.7197, 0.4638], ["O", 0.488, 0.0796, 0.8418], ["Sc", 0.1344, 0.5832, 0.4198], ["Sc", 0.0761, 0.4789, 0.2889], ["O", 0.9997, 0.825, 0.3082], ["Sc", 0.0503, 0.3084, 0.6746], ["Sc", 0.4612, 0.8199, 0.6387], ["O", 0.8485, 0.3877, 0.5665], ["O", 0.8347, 0.8413, 0.618], ["H", 0.5834, 0.8357, 0.289], ["H", 0.4352, 0.3788, 0.2234], ["H", 0.8065, 0.0449, 0.2287], ["H", 0.7308, 0.7641, 0.2229], ["H", 0.0955, 0.6116, 0.9062], ["H", 0.1687, 0.8963, 0.8814], ["H", 0.6794, 0.5237, 0.8747], ["H", 0.4861, 0.0307, 0.8734]]}, "structure_after_r2scan": {"lattice_angstrom": [[12.271, 0.0, 0.0], [-6.135, 10.627, 0.0], [0.0, 0.0, 24.077]], "sites_fractional": [["Mo", 0.0867, 0.6966, 0.0578], ["Te", 0.7551, 0.3639, 0.9821], ["Te", 0.7559, 0.3648, 0.1316], ["Mo", 0.2563, 0.0328, 0.0574], ["Te", 0.9225, 0.6975, 0.9818], ["Te", 0.9209, 0.6981, 0.1321], ["Mo", 0.0872, 0.197, 0.0554], ["Te", 0.7569, 0.866, 0.981], ["Te", 0.7557, 0.8663, 0.1279], ["Mo", 0.2567, 0.5325, 0.0564], ["Te", 0.9228, 0.1994, 0.98], ["Te", 0.9233, 0.1981, 0.1315], ["Mo", 0.4233, 0.863, 0.0576], ["Te", 0.0882, 0.5313, 0.9826], ["Te", 0.0889, 0.5295, 0.1319], ["Mo", 0.4221, 0.3644, 0.0562], ["Te", 0.0905, 0.0312, 0.9811], ["Te", 0.0883, 0.032, 0.1314], ["Mo", 0.5869, 0.6979, 0.055], ["Te", 0.2557, 0.3653, 0.9815], ["Te", 0.2538, 0.3633, 0.1306], ["Mo", 0.7575, 0.035, 0.0554], ["Te", 0.4211, 0.6983, 0.9806], ["Te", 0.4231, 0.6964, 0.1321], ["Mo", 0.5876, 0.1979, 0.0569], ["Te", 0.2554, 0.8631, 0.9844], ["Te", 0.2557, 0.8644, 0.1321], ["Mo", 0.7566, 0.5321, 0.0566], ["Te", 0.4214, 0.1974, 0.9816], ["Te", 0.4226, 0.1993, 0.1323], ["Mo", 0.9243, 0.8646, 0.0559], ["Te", 0.5891, 0.5311, 0.9814], ["Te", 0.5901, 0.5334, 0.1299], ["Mo", 0.922, 0.3628, 0.0567], ["Te", 0.5876, 0.0309, 0.9826], ["Te", 0.5906, 0.0323, 0.1316], ["Sc", 0.9646, 0.2061, 0.3186], ["Sc", 0.8782, 0.7627, 0.6921], ["O", 0.4008, 0.6969, 0.7121], ["O", 0.2178, 0.6425, 0.3186], ["O", 0.5348, 0.8597, 0.3093], ["O", 0.1374, 0.353, 0.5338], ["Sc", 0.3561, 0.105, 0.8163], ["Sc", 0.3504, 0.9473, 0.4087], ["Sc", 0.3749, 0.2404, 0.4609], ["O", 0.6596, 0.1895, 0.7399], ["Mg", 0.1434, 0.9731, 0.4809], ["O", 0.4523, 0.633, 0.6114], ["O", 0.1416, 0.3376, 0.2933], ["Sc", 0.6402, 0.0707, 0.3025], ["O", 0.24, 0.1593, 0.7771], ["O", 0.4975, 0.7164, 0.4318], ["Sc", 0.6922, 0.283, 0.5316], ["Sc", 0.4322, 0.0073, 0.5425], ["Sc", 0.8242, 0.1819, 0.7618], ["Sc", 0.6809, 0.7616, 0.4463], ["Sc", 0.6943, 0.3501, 0.7919], ["O", 0.4082, 0.4223, 0.4954], ["Sc", 0.4936, 0.1866, 0.7058], ["O", 0.2555, 0.5127, 0.4296], ["O", 0.8589, 0.9375, 0.723], ["Sc", 0.6078, 0.5409, 0.2845], ["O", 0.6147, 0.2111, 0.2799], ["O", 0.1571, 0.7629, 0.7525], ["Sc", 0.1041, 0.6334, 0.6866], ["O", 0.4275, 0.5558, 0.3353], ["Sc", 0.858, 0.0054, 0.6483], ["O", 0.9941, 0.6841, 0.5424], ["Sc", 0.6619, 0.4498, 0.3966], ["O", 0.6316, 0.0964, 0.569], ["O", 0.9775, 0.4585, 0.4654], ["O", 0.7756, 0.3861, 0.3666], ["O", 0.7376, 0.204, 0.4689], ["Sc", 0.7167, 0.9986, 0.5435], ["O", 0.2241, 0.5773, 0.8161], ["O", 0.6172, 0.2734, 0.634], ["Mg", 0.3875, 0.5411, 0.6831], ["Sc", 0.0737, 0.1264, 0.5574], ["O", 0.7201, 0.4447, 0.4836], ["O", 0.2976, 0.323, 0.4], ["O", 0.3611, 0.0685, 0.6419], ["O", 0.6167, 0.7251, 0.8037], ["Sc", 0.7877, 0.8832, 0.7969], ["O", 0.8885, 0.0828, 0.5682], ["Sc", 0.3212, 0.4162, 0.5723], ["O", 0.3029, 0.1751, 0.3108], ["O", 0.9776, 0.9571, 0.8187], ["O", 0.2633, 0.2278, 0.5689], ["O", 0.0854, 0.5694, 0.6069], ["Sc", 0.3829, 0.7507, 0.4828], ["Sc", 0.0232, 0.8211, 0.8006], ["Sc", 0.6423, 0.7169, 0.6133], ["O", 0.8025, 0.8533, 0.3822], ["O", 0.4462, 0.3133, 0.6814], ["O", 0.717, 0.0118, 0.7934], ["Mg", 0.9044, 0.5518, 0.6025], ["Sc", 0.6467, 0.5861, 0.771], ["O", 0.3972, 0.8254, 0.5632], ["O", 0.6795, 0.4879, 0.8381], ["Sc", 0.1096, 0.7324, 0.3241], ["O", 0.2144, 0.9247, 0.8451], ["O", 0.7232, 0.4979, 0.2435], ["O", 0.8441, 0.1689, 0.6767], ["O", 0.0287, 0.4311, 0.3645], ["O", 0.5057, 0.4345, 0.5898], ["Sc", 0.1516, 0.3161, 0.447], ["Mg", 0.3791, 0.3248, 0.7534], ["O", 0.6676, 0.6354, 0.6856], ["O", 0.429, 0.4305, 0.2418], ["O", 0.0276, 0.2458, 0.7619], ["O", 0.6574, 0.8919, 0.6155], ["Mg", 0.8549, 0.9072, 0.3037], ["O", 0.4946, 0.2648, 0.7852], ["O", 0.4841, 0.9537, 0.471], ["O", 0.0236, 0.672, 0.4016], ["O", 0.3782, 0.0199, 0.7514], ["O", 0.4751, 0.1937, 0.5281], ["Sc", 0.6339, 0.4578, 0.6528], ["O", 0.2493, 0.7945, 0.6478], ["Sc", 0.3922, 0.6982, 0.3502], ["O", 0.6796, 0.7199, 0.5308], ["Sc", 0.4767, 0.2053, 0.3356], ["O", 0.6932, 0.4507, 0.7311], ["O", 0.2529, 0.9095, 0.5145], ["O", 0.9016, 0.3144, 0.2706], ["Sc", 0.4123, 0.2327, 0.6012], ["Sc", 0.1876, 0.7474, 0.564], ["O", 0.6055, 0.5684, 0.4359], ["Sc", 0.647, 0.0492, 0.4259], ["O", 0.0646, 0.4599, 0.714], ["Sc", 0.6171, 0.5223, 0.52], ["O", 0.7693, 0.1372, 0.3612], ["O", 0.9842, 0.2187, 0.4081], ["Sc", 0.674, 0.1408, 0.6512], ["Sc", 0.2337, 0.7474, 0.8206], ["Sc", 0.9446, 0.0322, 0.4187], ["O", 0.0703, 0.9112, 0.7224], ["O", 0.0468, 0.128, 0.6606], ["O", 0.4386, 0.5042, 0.7586], ["O", 0.5364, 0.9776, 0.6852], ["O", 0.0382, 0.9323, 0.4145], ["Mg", 0.8674, 0.6587, 0.2711], ["O", 0.4222, 0.8251, 0.8132], ["Sc", 0.4274, 0.6642, 0.7893], ["O", 0.5358, 0.3906, 0.3304], ["O", 0.7522, 0.5721, 0.5873], ["Sc", 0.3099, 0.3494, 0.3133], ["O", 0.8391, 0.7271, 0.776], ["O", 0.0038, 0.0634, 0.3348], ["Sc", 0.0601, 0.4211, 0.7913], ["O", 0.1962, 0.633, 0.506], ["O", 0.7478, 0.7462, 0.2597], ["Sc", 0.9102, 0.5836, 0.4742], ["O", 0.7372, 0.9581, 0.4636], ["O", 0.2836, 0.0678, 0.4237], ["O", 0.2439, 0.9112, 0.3388], ["Sc", 0.5379, 0.9878, 0.7739], ["Sc", 0.2402, 0.9245, 0.6951], ["O", 0.5151, 0.0498, 0.3661], ["Sc", 0.7839, 0.386, 0.2827], ["O", 0.3061, 0.7619, 0.4106], ["O", 0.5162, 0.2732, 0.416], ["O", 0.9788, 0.5791, 0.2772], ["Sc", 0.0602, 0.0697, 0.7485], ["Sc", 0.9051, 0.7584, 0.3867], ["Sc", 0.1582, 0.0155, 0.3472], ["Sc", 0.0489, 0.455, 0.5419], ["Sc", 0.8697, 0.3163, 0.4078], ["O", 0.03, 0.9473, 0.5432], ["O", 0.7612, 0.6085, 0.3442], ["O", 0.0539, 0.692, 0.8567], ["O", 0.955, 0.6564, 0.6707], ["Sc", 0.8867, 0.7739, 0.549], ["O", 0.7979, 0.0298, 0.2705], ["Sc", 0.4216, 0.513, 0.4205], ["O", 0.1061, 0.1397, 0.4735], ["O", 0.8711, 0.345, 0.8042], ["O", 0.2388, 0.3986, 0.6506], ["O", 0.8462, 0.7093, 0.4668], ["O", 0.5205, 0.0939, 0.8436], ["Sc", 0.1365, 0.5775, 0.417], ["Sc", 0.0741, 0.4718, 0.2875], ["O", 0.997, 0.821, 0.3093], ["Sc", 0.0632, 0.2995, 0.6784], ["Sc", 0.4482, 0.8072, 0.6431], ["O", 0.8606, 0.3878, 0.5666], ["O", 0.8447, 0.8328, 0.6225], ["H", 0.5893, 0.8354, 0.2906], ["H", 0.433, 0.3625, 0.2234], ["H", 0.8103, 0.0422, 0.2309], ["H", 0.7327, 0.766, 0.2227], ["H", 0.0083, 0.6129, 0.8761], ["H", 0.1881, 0.9095, 0.8835], ["H", 0.7123, 0.529, 0.873], ["H", 0.5254, 0.0529, 0.8769]]}, "definitions": "The barrier for holes is the channel's valence edge less the insulator's, and that for electrons is the insulator's conduction edge less the channel's. By our own rule, the glass's valence edge passes over one filled level for every 20 anions, which in oxides usually puts it 0.2 to 0.7 eV under the highest, and with nitrogen can put it further. Its conduction edge passes over up to as many empty levels that are spread over fewer than ten atoms.", "run_times": ["r²SCAN and HSE06 on the channel in our DFT code, 2 runs (3 to 12 atoms): 17 to 235 s each on 16 vCPUs (AMD EPYC, Intel Xeon).", "melt, quench and vibrations of the glass with PET-MAD, 6 runs (108 atoms): 917 to 2,908 s each on 4 vCPUs (AMD EPYC, Intel Xeon).", "r²SCAN relaxation of the glass in our DFT code, 6 runs (108 atoms): 104 to 347 s each on 16 vCPUs (AMD EPYC, Intel Xeon).", "levels of the glass in our DFT code, once with HSE06 and twice with dielectric-dependent PBE0, 6 runs (108 atoms): 238 to 462 s each on 16 vCPUs (AMD EPYC).", "melt and quench of the film with PET-MAD, 16 runs (159 atoms): 1,037 to 3,453 s each on 4 vCPUs (AMD EPYC, Intel Xeon).", "relaxation of the sheet on the film with PET-MAD and D3, 16 runs (195 atoms): 449 to 844 s each on 4 vCPUs (AMD EPYC).", "r²SCAN+rVV10 relaxation of the stack in our DFT code, 15 runs (195 atoms): 122 to 194 s each on 16 vCPUs (AMD EPYC).", "r²SCAN+rVV10 relaxation of the stack in our DFT code, with no result as it stopped with an error, 2 runs: 103 to 145 s each on 16 vCPUs (AMD EPYC)."]}